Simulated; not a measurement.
{"formula": "SrBi2Nb2O9", "space_group": "Cmc2_1", "property": "the electronic and static permittivities, Born charges and optical vibrations at Γ", "method": {"name": "the dielectric response, starting from the crystal as relaxed in revPBE+D3", "program": "our DFT code", "run_in": "revPBE+D3", "as_run": ["Our DFT code calculated the response to a field and the vibrations at Γ by perturbation theory in revPBE+D3, for the relaxed crystal."], "by_quantity": ["birefringence: revPBE+D3, of the electrons alone, at long wavelengths; in size", "refractive index: revPBE+D3, of the electrons alone, at long wavelengths"], "in_general": "Perturbation theory gives the electronic permittivity and, except in most magnets, the Born charges. Where it can't take the ground state's functional, another stands in. Harmonic vibrations give the ions' part. Against measurements, r²SCAN's electronic permittivity was typically 5% off (HSE06's 2%), at worst 31% high or 66% low, and the top frequency 3%. Across 120 crystals, r²SCAN's static permittivity was typically 4% off below 20, and 21% above. Our DFT code gives the electrons' response and force constants. A repeat uses VASP. Our own scripts take slopes where runs give only forces or Berry phases, impose symmetry and sum rules, find the modes, and apply Gonze and Lee's formulas."}, "notes": ["Our DFT code calculated the response to a field and the vibrations at Γ by perturbation theory in revPBE+D3, for the relaxed crystal."], "caution": "Some of these results are doubtful; see the notes after them.", "structure": {"cell": {"a": 24.764, "b": 5.563, "c": 5.568}, "sites": [["Sr", "4a", 0, 0.2474, 0], ["Bi", "8b", 0.1993, 0.2228, 0.046], ["Nb", "8b", 0.085, 0.2524, 0.4913], ["O", "4a", 0, 0.3016, 0.4579], ["O", "8b", 0.0687, 0.0277, 0.741], ["O", "8b", 0.0875, 0.4623, 0.1805], ["O", "8b", 0.1588, 0.184, 0.4611], ["O", "8b", 0.248, 0.4905, 0.2679]], "relaxed_in": "revPBE+D3", "starting_structure": "a calculated one from the Materials Project"}, "values": {"electronic_permittivity": 6.01, "static_permittivity": null, "refractive_index": 2.452, "birefringence": 0.049, "lowest_optical_vibration_at_Γ_in_cm⁻¹": 32, "highest_vibration_at_Γ_without_the_longitudinal_shift_in_cm⁻¹": 864, "highest_vibration_at_Γ_with_the_longitudinal_shift_in_cm⁻¹": 864}, "notes_on_the_results": {"notes": ["Electronic permittivity ε∞, with the ions held: 5.93 along a, 6.17 along b and 5.94 along c, with a mean of 6.01. Well below the gap and above the vibrations, the mean gives a refractive index of 2.452, and the birefringence is 0.049.", "Born charges in e, as means over directions, with their range over an element's sites: Sr +2.58, Bi +4.61, Nb +7.57, O −3.18 to −2.81.", "The static permittivity is too unsure to count as a result. It rests on a polar vibration so soft, at 32 cm⁻¹, that a small error in the forces would change it by more than a fifth. As calculated, the static permittivity would be 270 along a, 59.3 along b and 57.0 along c, with a mean of 129. The polar vibrations' mean frequency, weighted by what each adds and taken over inverse squares, is only roughly 38 cm⁻¹.", "Optical vibrations at Γ, without the longitudinal shift, run from 32 to 864 cm⁻¹, and number 81. The lowest one's kinetic energy is 58% Bi and 30% O, and the highest one's 99% O. With the field that a long polar wave brings, the highest frequency in any direction is 864 cm⁻¹."], "on_the_method": {"caveats": ["The static permittivity is too unsure to count as a result. It rests on a polar vibration so soft, at 32 cm⁻¹, that a small error in the forces would change it by more than a fifth."]}}, "run_times": {"this_calculation": ["Our DFT code, revPBE+D3 DFPT Γ-point phonons, permittivity and Born charges with their ground state (28 atoms, 48 k-points, further k-points of its own for the field's response): 1.7 min on 16 vCPUs (AMD EPYC).", "Our DFT code, revPBE+D3 DFPT Γ-point phonons with their ground state (28 atoms, 160 k-points): 3.2 min on 16 vCPUs (AMD EPYC).", "Together these used 77 vCPU-minutes."]}}